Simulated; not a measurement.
{"formula": "ZrCu2Zn", "space_group": "Fm-3m", "property": "surface energy and work function", "of": {"face": "(1 1 0)", "termination": "ZrCu2Zn, with ZrCu2Zn at 2.18 Å beneath it as cut"}, "method": {"name": "r²SCAN on a slab", "program": "dft", "known_error": "In our r²SCAN tests, work functions were 0.2 eV too low on average and up to 0.7 (37 faces of 16 crystals), and five elements' mean surface energies within 21% of measurement; compounds' are untested."}, "notes": ["The surface stress is rough: in our test on one face of a metal, it went from 0.8 to 1.9 N/m with the mesh and the thickness.", "The cut breaks 14.9 Cu–Cu (3.08 Å), 14.9 Cu–Zn (2.67 Å), 14.9 Zr–Cu (2.67 Å) and 14.9 Zr–Zn (3.08 Å) bonds per nm², for the two new faces together.", "The slab is bare and stoichiometric. A learned potential (PET-OMat) chose its cut and starting positions, from which r²SCAN relaxed it. A reconstruction may have been missed, and no other thickness was tried."], "structure": {"cell": {"a": 6.16}, "sites": [["Zr", "4a", 0, 0, 0], ["Cu", "8c", 0.25, 0.25, 0.25], ["Zn", "4b", 0.5, 0.5, 0.5]], "relaxed_in": "r²SCAN", "starting_structure": "a measured one from the Crystallography Open Database", "slab": {"atoms": 28, "thickness_A": 15.2, "surface_cell": {"a": 4.36, "b": 6.16, "gamma": 90.0}}}, "values": {"surface_energy_J_per_m2": 1.82, "work_function_eV": 3.99, "tensile_surface_stress_averaged_over_directions_N_per_m": 2.0, "outer_atoms_move_out_from_slab_middle_A": {"Zr": 0.11, "Cu": -0.07, "Zn": -0.18}}, "ground_state": {"method": "r²SCAN", "program": "dft", "energy_above_hull_meV_per_atom": 0, "magnetic_order": "none"}, "run_times": {"this_property": ["The learned potential PET-OMat, first guess at the structure, which DFT may not use (4 atoms): 8 s on 4 vCPUs (Intel Xeon).", "The learned potential PET-OMat, screening and relaxations of candidate slabs, 3 runs (at most 112 atoms): from 35 s (1 face) to 2.1 min (8 faces) on 16 vCPUs (AMD EPYC), summing to 3.4 min.", "r²SCAN relaxation in a fixed cell, 6 runs (cell with vacuum): from 19 s (16 atoms, 81 k-points, 5 steps) to 72 s (32 atoms, 45 k-points, 5 steps) on 16 vCPUs, summing to 4.5 min.", "r²SCAN single point, 7 runs: from 27 s (20 atoms, 169 k-points, cell with vacuum) to 86 s (32 atoms, 104 k-points, cell with vacuum) on 16 vCPUs (AMD EPYC), summing to 5.6 min.", "r²SCAN single point, 4 runs: from 22 s (4 atoms, 3,211 k-points) to 72 s (4 atoms, 3,510 k-points) on 4 vCPUs (AMD EPYC), summing to 3.0 min.", "Together these used 3.8 vCPU-hours.", "These runs were for 6 cuts of its faces together."]}}